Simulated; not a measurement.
{"material": "amorphous Ti₀.₈B₀.₂O₁.₆₃N₀.₁₈ on monolayer WS₂", "family": "amorphous insulators on monolayer channels", "design": {"channel": "WS2", "host": "Ti", "guest": "B", "share": 0.2, "nitrogen": 0.1}, "what": "one periodic stack of amorphous Ti₀.₈B₀.₂O₁.₆₃N₀.₁₈ and monolayer WS₂, with two interfaces", "formula": "Ti36W12B9H8N9O76S24", "method": "A stack is periodic, with one perfect trigonal prismatic sheet of 12 formula units between the two faces of a film of the insulator. The film was melted and quenched alone by the learned potential PET-MAD, with every mass set to 25 u, and four hydrogens on each face, which extra anions balance (two H₂O in an oxide). Restraints kept it within 21 Å, the anions apart, and each hydrogen on an anion near its face. That potential, with D3's dispersion, laid the sheet on the film and set the stack's height. Then r²SCAN+rVV10 relaxed its atoms for up to about eight steps at Γ, and r²SCAN at one other k-point lined up the sheet and the film's middle by the potentials at their atoms. The insulator's edges are medians over 6 cells of the glass alone, which PET-MAD quenched and r²SCAN relaxed. They are from PBE0 with 1/ε∞ of exact exchange, in one snapshot of PET-MAD's zero-point and 300 K vibrations. The sheet is cut from the 2H crystal, as r²SCAN+rVV10 relaxes that. Its edges are the free sheet's in HSE06, each moved as spin–orbit coupling moves r²SCAN's. The code is our DFT code, but for the crystal, the spin–orbit shifts and the glass's ε∞, which are VASP's.", "check_against_measurements": {"summary": "This method failed its check, against 20 barriers for holes by photoemission on MoS₂ and WS₂ of one or more layers. A change of insulator was 1.31 eV off (root mean square), where 0.5 was allowed and predicting no change gives 1.28. The values were 1.0 eV off, and the worst, one each of TiO₂ and ZnO, 2.5 eV. Three changes of channel on silica were 0.95 eV off, against 0.57. Six conduction edges by internal photoemission were from 0.4 eV too low to 1.4 eV too high. These figures are from before hydrogen was tethered to the anions in the melt. The channel's gap, which the barrier for electrons subtracts, is unchecked, as are the density, the permittivity and the bonds.", "properties": {}}, "caveats": ["The barriers rest on the dipoles of the film's faces, which the potential and the assumed amount of hydrogen set, and the standard errors leave that out. The potential feels no long-range field, and nothing keeps a film unpolarised. So a stack's barriers are for the film's middle, between faces whose own can differ by 2 eV. An insulator that is grown on a sheet may meet it quite differently, and its screening of the sheet's gap isn't included.", "A stack has a gap if r²SCAN gives it over 0.3 eV at its one k-point. The others are averaged in, and the mean is unsound if they are the majority.", "By our own rule, a cell is partly crystallised if its cations' strongest Bragg peak is over half a perfect crystal's. Glassy ones have 0.15 to 0.4 of it, and some lie between.", "The hybrid's gaps of these glasses can miss those of real films by about 2 eV either way. Silica's is 9.9 eV against a measured 8.9 (Afanas'ev and Stesmans, 2000).", "The quick quench leaves defects in some films, such as molecules of water, or silicon with under four anions."], "this_stack": {"electron_barrier_ev": -0.266, "hole_barrier_ev": 2.401, "r2scan_gap_at_one_k_point_ev": 1.19}, "mean_of_all_stacks": {"electron_barrier_ev": 0.033, "hole_barrier_ev": 2.101, "percent_with_a_gap": 100.0}, "partly_crystallised": false, "strongest_bragg_peak_of_the_cations": 0.217, "closest_pair_across_without_hydrogen": {"atoms": "S–O", "angstrom": 2.9}, "hydrogens_on_no_anion": 0, "oxygens_with_two_or_more_hydrogens": 1, "quench_ps": 14.7, "structure_from_learned_potential": {"lattice_angstrom": [[10.97, 0.0, 0.0], [-5.485, 9.5, 0.0], [0.0, 0.0, 25.985]], "sites_fractional": [["W", 0.1561, 0.6584, 0.0618], ["S", 0.8227, 0.3252, 0.0019], ["S", 0.822, 0.3248, 0.1221], ["W", 0.3233, 0.9923, 0.0616], ["S", 0.9894, 0.6586, 0.0017], ["S", 0.99, 0.6597, 0.1219], ["W", 0.1558, 0.1588, 0.0615], ["S", 0.8225, 0.8242, 0.0019], ["S", 0.8237, 0.8263, 0.1217], ["W", 0.3224, 0.4932, 0.0621], ["S", 0.9899, 0.1593, 0.0015], ["S", 0.9898, 0.1585, 0.1218], ["W", 0.4892, 0.8248, 0.0616], ["S", 0.1561, 0.492, 0.0018], ["S", 0.156, 0.4925, 0.1223], ["W", 0.4908, 0.3257, 0.0614], ["S", 0.1567, 0.9928, 0.0015], ["S", 0.1565, 0.9922, 0.1214], ["W", 0.6563, 0.6585, 0.0619], ["S", 0.3229, 0.3263, 0.0022], ["S", 0.3242, 0.3264, 0.1209], ["W", 0.824, 0.9922, 0.0614], ["S", 0.4898, 0.6583, 0.0019], ["S", 0.4901, 0.6598, 0.122], ["W", 0.6562, 0.159, 0.0617], ["S", 0.3232, 0.8256, 0.0016], ["S", 0.3234, 0.8262, 0.1217], ["W", 0.8229, 0.492, 0.0621], ["S", 0.49, 0.1589, 0.0016], ["S", 0.4894, 0.1591, 0.1217], ["W", 0.9897, 0.8253, 0.0616], ["S", 0.6565, 0.4923, 0.0017], ["S", 0.656, 0.4921, 0.1219], ["W", 0.9898, 0.3256, 0.062], ["S", 0.6565, 0.9919, 0.0015], ["S", 0.6571, 0.992, 0.121], ["O", 0.8368, 0.3599, 0.5955], ["O", 0.3232, 0.2234, 0.649], ["Ti", 0.424, 0.3489, 0.776], ["O", 0.1065, 0.8464, 0.5534], ["Ti", 0.5987, 0.9473, 0.4856], ["O", 0.4819, 0.457, 0.5746], ["N", 0.1277, 0.0883, 0.3366], ["O", 0.4629, 0.9181, 0.7858], ["O", 0.306, 0.8127, 0.5699], ["O", 0.7068, 0.5948, 0.816], ["Ti", 0.9656, 0.961, 0.3737], ["O", 0.5824, 0.0988, 0.6005], ["O", 0.3302, 0.614, 0.5756], ["O", 0.4218, 0.1233, 0.7018], ["B", 0.1315, 0.9775, 0.4499], ["B", 0.8845, 0.0567, 0.8587], ["N", 0.714, 0.3444, 0.3944], ["N", 0.0782, 0.602, 0.6012], ["Ti", 0.4826, 0.4468, 0.6495], ["O", 0.1595, 0.9233, 0.406], ["O", 0.4236, 0.4815, 0.8212], ["Ti", 0.1286, 0.3534, 0.5191], ["O", 0.0126, 0.9868, 0.4475], ["Ti", 0.5871, 0.2527, 0.4438], ["O", 0.84, 0.0126, 0.7476], ["O", 0.2132, 0.6182, 0.682], ["O", 0.8251, 0.6705, 0.6024], ["Ti", 0.8929, 0.5596, 0.6243], ["O", 0.9731, 0.6727, 0.7765], ["O", 0.3421, 0.9412, 0.3192], ["O", 0.4663, 0.3328, 0.4626], ["O", 0.5389, 0.0066, 0.2322], ["O", 0.4406, 0.9971, 0.501], ["Ti", 0.043, 0.8108, 0.7283], ["O", 0.2005, 0.2377, 0.5575], ["Ti", 0.1435, 0.213, 0.6321], ["B", 0.3471, 0.1151, 0.6596], ["Ti", 0.4394, 0.969, 0.7209], ["O", 0.8494, 0.7677, 0.3679], ["O", 0.1138, 0.3111, 0.2985], ["O", 0.2914, 0.4175, 0.6517], ["Ti", 0.6567, 0.9834, 0.5958], ["O", 0.747, 0.5689, 0.4563], ["Ti", 0.6855, 0.7733, 0.7005], ["Ti", 0.4171, 0.4445, 0.4229], ["O", 0.0472, 0.0204, 0.6286], ["Ti", 0.2501, 0.253, 0.2834], ["O", 0.2328, 0.6198, 0.3774], ["O", 0.2307, 0.021, 0.487], ["O", 0.4107, 0.4361, 0.2743], ["O", 0.7528, 0.0625, 0.5311], ["Ti", 0.5193, 0.9747, 0.3005], ["Ti", 0.7898, 0.5689, 0.7608], ["O", 0.5659, 0.6338, 0.6585], ["Ti", 0.2041, 0.514, 0.6275], ["O", 0.6571, 0.3746, 0.2439], ["O", 0.5128, 0.8116, 0.32], ["O", 0.8551, 0.5017, 0.6926], ["Ti", 0.5405, 0.4079, 0.3047], ["O", 0.624, 0.3828, 0.628], ["N", 0.7365, 0.0097, 0.8463], ["O", 0.1923, 0.7431, 0.4651], ["Ti", 0.2246, 0.7743, 0.6515], ["Ti", 0.0527, 0.1236, 0.7611], ["O", 0.4263, 0.8687, 0.6636], ["O", 0.8786, 0.3016, 0.7091], ["Ti", 0.094, 0.6594, 0.5328], ["O", 0.7166, 0.9211, 0.6552], ["B", 0.786, 0.4572, 0.2704], ["O", 0.087, 0.495, 0.4935], ["O", 0.861, 0.96, 0.8998], ["O", 0.6469, 0.0635, 0.7229], ["O", 0.9603, 0.5953, 0.3967], ["Ti", 0.9721, 0.8538, 0.5936], ["N", 0.4054, 0.2235, 0.3119], ["B", 0.7219, 0.8964, 0.8806], ["O", 0.9001, 0.0875, 0.3739], ["Ti", 0.6438, 0.9525, 0.7822], ["O", 0.8236, 0.7294, 0.7166], ["O", 0.4819, 0.6338, 0.4189], ["Ti", 0.0845, 0.5543, 0.4213], ["O", 0.4228, 0.1062, 0.4069], ["B", 0.3942, 0.7537, 0.5647], ["O", 0.7257, 0.9072, 0.4559], ["N", 0.0591, 0.3416, 0.5939], ["Ti", 0.0762, 0.2601, 0.3626], ["O", 0.6759, 0.1358, 0.4461], ["O", 0.2402, 0.2479, 0.7636], ["Ti", 0.7798, 0.2174, 0.3869], ["Ti", 0.7834, 0.5819, 0.3859], ["O", 0.2594, 0.3437, 0.3873], ["Ti", 0.2974, 0.0635, 0.3497], ["O", 0.6183, 0.7601, 0.8834], ["Ti", 0.8802, 0.0145, 0.4952], ["N", 0.5989, 0.7623, 0.7648], ["O", 0.4938, 0.2507, 0.8093], ["O", 0.0377, 0.194, 0.6931], ["O", 0.0363, 0.7647, 0.6559], ["B", 0.9115, 0.2899, 0.6027], ["B", 0.7808, 0.509, 0.4955], ["Ti", 0.3259, 0.9245, 0.4444], ["O", 0.4516, 0.3111, 0.9084], ["O", 0.9063, 0.5844, 0.5205], ["O", 0.8884, 0.9102, 0.545], ["Ti", 0.4235, 0.7261, 0.38], ["N", 0.5349, 0.8383, 0.548], ["O", 0.3061, 0.4241, 0.4873], ["O", 0.6922, 0.3678, 0.5094], ["O", 0.7623, 0.526, 0.309], ["Ti", 0.3814, 0.3285, 0.5303], ["O", 0.4338, 0.1924, 0.5539], ["O", 0.9854, 0.3577, 0.3911], ["O", 0.2008, 0.1665, 0.2227], ["O", 0.2294, 0.851, 0.7195], ["O", 0.0699, 0.9704, 0.7552], ["Ti", 0.6304, 0.2772, 0.5797], ["N", 0.0112, 0.1463, 0.8329], ["Ti", 0.3108, 0.9933, 0.5539], ["B", 0.8296, 0.386, 0.7233], ["O", 0.5361, 0.4378, 0.7212], ["O", 0.8396, 0.1534, 0.6204], ["O", 0.292, 0.0002, 0.626], ["O", 0.9005, 0.4549, 0.2554], ["Ti", 0.8278, 0.1175, 0.6942], ["O", 0.4609, 0.8724, 0.4237], ["O", 0.6721, 0.118, 0.332], ["O", 0.7624, 0.384, 0.7676], ["O", 0.0051, 0.2091, 0.4837], ["Ti", 0.5787, 0.6515, 0.8234], ["O", 0.5659, 0.4817, 0.3717], ["H", 0.5891, 0.9903, 0.205], ["H", 0.9835, 0.5069, 0.2775], ["H", 0.2427, 0.2171, 0.191], ["H", 0.6481, 0.3029, 0.2205], ["H", 0.5881, 0.2728, 0.7989], ["H", 0.0991, 0.1713, 0.8539], ["H", 0.4768, 0.2763, 0.878], ["H", 0.4339, 0.3821, 0.8944]]}, "structure_after_r2scan": {"lattice_angstrom": [[10.97, 0.0, 0.0], [-5.485, 9.5, 0.0], [0.0, 0.0, 25.985]], "sites_fractional": [["W", 0.1025, 0.6356, 0.0526], ["S", 0.7697, 0.3024, 0.9922], ["S", 0.7687, 0.3021, 0.1131], ["W", 0.2695, 0.9694, 0.0521], ["S", 0.9359, 0.6357, 0.9922], ["S", 0.9358, 0.6354, 0.113], ["W", 0.102, 0.1351, 0.0525], ["S", 0.7681, 0.8001, 0.9934], ["S", 0.7696, 0.8019, 0.1134], ["W", 0.2689, 0.47, 0.0532], ["S", 0.9357, 0.1363, 0.9926], ["S", 0.9363, 0.1356, 0.1133], ["W", 0.4358, 0.8019, 0.0525], ["S", 0.1027, 0.4689, 0.9924], ["S", 0.1021, 0.4696, 0.1135], ["W", 0.4363, 0.302, 0.0522], ["S", 0.1022, 0.969, 0.9918], ["S", 0.1032, 0.969, 0.1129], ["W", 0.6018, 0.6347, 0.0532], ["S", 0.2684, 0.3037, 0.9929], ["S", 0.2699, 0.3024, 0.1123], ["W", 0.7698, 0.9688, 0.0528], ["S", 0.4356, 0.6348, 0.9925], ["S", 0.4359, 0.6363, 0.1135], ["W", 0.6025, 0.1357, 0.0524], ["S", 0.2694, 0.802, 0.992], ["S", 0.2693, 0.8028, 0.1127], ["W", 0.7691, 0.4689, 0.0526], ["S", 0.4365, 0.1359, 0.9917], ["S", 0.4358, 0.1354, 0.1128], ["W", 0.9363, 0.8023, 0.0527], ["S", 0.6024, 0.4691, 0.9921], ["S", 0.6022, 0.4678, 0.1132], ["W", 0.9361, 0.3025, 0.053], ["S", 0.6033, 0.9685, 0.9921], ["S", 0.6024, 0.969, 0.1128], ["O", 0.8528, 0.368, 0.597], ["O", 0.3408, 0.2315, 0.6518], ["Ti", 0.4464, 0.3593, 0.7791], ["O", 0.1205, 0.8552, 0.5551], ["Ti", 0.6147, 0.9564, 0.4877], ["O", 0.4986, 0.4654, 0.5766], ["N", 0.138, 0.0974, 0.3402], ["O", 0.486, 0.9338, 0.79], ["O", 0.3219, 0.8226, 0.5701], ["O", 0.7148, 0.597, 0.8162], ["Ti", 0.9732, 0.9722, 0.3753], ["O", 0.5981, 0.1047, 0.6023], ["O", 0.3461, 0.6242, 0.578], ["O", 0.4401, 0.1308, 0.704], ["B", 0.1465, 0.9866, 0.4521], ["B", 0.9155, 0.0586, 0.86], ["N", 0.726, 0.3499, 0.3953], ["N", 0.0969, 0.615, 0.6031], ["Ti", 0.4983, 0.4514, 0.6523], ["O", 0.1769, 0.932, 0.4091], ["O", 0.4365, 0.4907, 0.8219], ["Ti", 0.1452, 0.3624, 0.5218], ["O", 0.0279, 0.9966, 0.4489], ["Ti", 0.6019, 0.2599, 0.4455], ["O", 0.8647, 0.0382, 0.7528], ["O", 0.226, 0.6241, 0.6846], ["O", 0.8391, 0.6804, 0.6049], ["Ti", 0.9104, 0.5705, 0.6247], ["O", 0.9822, 0.678, 0.7773], ["O", 0.3554, 0.9504, 0.3214], ["O", 0.4842, 0.3441, 0.4639], ["O", 0.5714, 0.0579, 0.2366], ["O", 0.4586, 0.0076, 0.5026], ["Ti", 0.054, 0.8156, 0.7296], ["O", 0.2184, 0.2505, 0.5592], ["Ti", 0.1608, 0.2233, 0.6347], ["B", 0.3644, 0.1224, 0.662], ["Ti", 0.4555, 0.9764, 0.7247], ["O", 0.8602, 0.7771, 0.3709], ["O", 0.135, 0.3249, 0.3], ["O", 0.3091, 0.4256, 0.6537], ["Ti", 0.6768, 0.9932, 0.5977], ["O", 0.7658, 0.5773, 0.4589], ["Ti", 0.6972, 0.7772, 0.701], ["Ti", 0.4344, 0.4563, 0.4246], ["O", 0.0669, 0.0315, 0.6294], ["Ti", 0.2685, 0.266, 0.2831], ["O", 0.2462, 0.6312, 0.3786], ["O", 0.2462, 0.0322, 0.4894], ["O", 0.4327, 0.4428, 0.2729], ["O", 0.7673, 0.0728, 0.5321], ["Ti", 0.5316, 0.9843, 0.3016], ["Ti", 0.7977, 0.5726, 0.7607], ["O", 0.5742, 0.6387, 0.66], ["Ti", 0.222, 0.5229, 0.6301], ["O", 0.672, 0.3434, 0.2615], ["O", 0.5198, 0.8176, 0.3187], ["O", 0.8705, 0.511, 0.6924], ["Ti", 0.5579, 0.4145, 0.307], ["O", 0.6372, 0.3876, 0.6303], ["N", 0.7685, 0.0213, 0.8481], ["O", 0.2067, 0.7516, 0.4668], ["Ti", 0.2424, 0.7843, 0.6553], ["Ti", 0.0773, 0.137, 0.7639], ["O", 0.4415, 0.8756, 0.6667], ["O", 0.8969, 0.3126, 0.7079], ["Ti", 0.1105, 0.6675, 0.5348], ["O", 0.7372, 0.9311, 0.6577], ["B", 0.7969, 0.4331, 0.2881], ["O", 0.1028, 0.5043, 0.4956], ["O", 0.8844, 0.9532, 0.8983], ["O", 0.6639, 0.072, 0.724], ["O", 0.9748, 0.6033, 0.3981], ["Ti", 0.9881, 0.8633, 0.5958], ["N", 0.4151, 0.2336, 0.3168], ["B", 0.7464, 0.903, 0.8804], ["O", 0.9128, 0.1005, 0.3763], ["Ti", 0.6671, 0.9681, 0.7851], ["O", 0.8361, 0.7345, 0.7164], ["O", 0.4979, 0.6451, 0.4182], ["Ti", 0.1, 0.5645, 0.4236], ["O", 0.4371, 0.1139, 0.409], ["B", 0.4099, 0.7639, 0.5662], ["O", 0.7421, 0.9173, 0.4572], ["N", 0.0761, 0.3521, 0.5964], ["Ti", 0.0946, 0.2705, 0.3634], ["O", 0.6937, 0.1466, 0.4479], ["O", 0.2657, 0.255, 0.7626], ["Ti", 0.7967, 0.2267, 0.3889], ["Ti", 0.7991, 0.5937, 0.3878], ["O", 0.2764, 0.3565, 0.389], ["Ti", 0.3082, 0.07, 0.3523], ["O", 0.6344, 0.7701, 0.8827], ["Ti", 0.8957, 0.0234, 0.497], ["N", 0.6187, 0.7772, 0.7656], ["O", 0.5144, 0.2592, 0.8117], ["O", 0.0577, 0.2053, 0.6948], ["O", 0.0531, 0.7758, 0.6569], ["B", 0.928, 0.2991, 0.6043], ["B", 0.7964, 0.5163, 0.4986], ["Ti", 0.3424, 0.9337, 0.4463], ["O", 0.3402, 0.2385, 0.8922], ["O", 0.9195, 0.5903, 0.5256], ["O", 0.9011, 0.9212, 0.5479], ["Ti", 0.4366, 0.737, 0.38], ["N", 0.5516, 0.847, 0.5502], ["O", 0.3234, 0.435, 0.4888], ["O", 0.7074, 0.3745, 0.5115], ["O", 0.7821, 0.5356, 0.3118], ["Ti", 0.3989, 0.3392, 0.5319], ["O", 0.4495, 0.2003, 0.5556], ["O", 0.0035, 0.3682, 0.3939], ["O", 0.2186, 0.1726, 0.2243], ["O", 0.2448, 0.859, 0.7223], ["O", 0.0814, 0.9768, 0.7541], ["Ti", 0.6459, 0.2835, 0.5819], ["N", 0.0468, 0.1505, 0.8372], ["Ti", 0.3258, 0.0017, 0.5558], ["B", 0.846, 0.3947, 0.7229], ["O", 0.5607, 0.4502, 0.7239], ["O", 0.8569, 0.1614, 0.6211], ["O", 0.3095, 0.0085, 0.628], ["O", 0.9044, 0.4067, 0.2889], ["Ti", 0.8457, 0.127, 0.6964], ["O", 0.4761, 0.8818, 0.425], ["O", 0.6771, 0.116, 0.3378], ["O", 0.7776, 0.3901, 0.7671], ["O", 0.0194, 0.2193, 0.4863], ["Ti", 0.5917, 0.6606, 0.8239], ["O", 0.5825, 0.4911, 0.3734], ["H", 0.578, 0.0282, 0.2021], ["H", 0.986, 0.4755, 0.3076], ["H", 0.2516, 0.1987, 0.1891], ["H", 0.6493, 0.2491, 0.2493], ["H", 0.6093, 0.2803, 0.8024], ["H", 0.1352, 0.1711, 0.8578], ["H", 0.4117, 0.2299, 0.8731], ["H", 0.3681, 0.3369, 0.8872]]}, "definitions": "The barrier for holes is the channel's valence edge less the insulator's, and that for electrons is the insulator's conduction edge less the channel's. By our own rule, the glass's valence edge passes over one filled level for every 20 anions, which in oxides usually puts it 0.2 to 0.7 eV under the highest, and with nitrogen can put it further. Its conduction edge passes over up to as many empty levels that are spread over fewer than ten atoms.", "run_times": ["r²SCAN and HSE06 on the channel in our DFT code, 2 runs (3 to 12 atoms): 22 to 28 s each on 16 vCPUs (AMD EPYC, Intel Xeon).", "melt, quench and vibrations of the glass with PET-MAD, 6 runs (112 atoms): 1,031 to 2,638 s each on 4 vCPUs (AMD EPYC, Intel Xeon).", "r²SCAN relaxation of the glass in our DFT code, 6 runs (112 atoms): 287 to 1,018 s each on 16 vCPUs (AMD EPYC, Intel Xeon).", "levels of the glass in our DFT code, once with HSE06 and twice with dielectric-dependent PBE0, 6 runs (112 atoms): 287 to 1,979 s each on 16 vCPUs (AMD EPYC, Intel Xeon).", "melt and quench of the film with PET-MAD, 16 runs (138 atoms): 1,077 to 2,976 s each on 4 vCPUs (AMD EPYC, Intel Xeon).", "relaxation of the sheet on the film with PET-MAD and D3, 16 runs (174 atoms): 330 to 951 s each on 4 vCPUs (AMD EPYC, Intel Xeon).", "r²SCAN+rVV10 relaxation of the stack in our DFT code, 16 runs (174 atoms): 72 to 234 s each on 16 vCPUs (AMD EPYC, Intel Xeon)."]}